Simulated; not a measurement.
{"formula": "BaCu4O4", "space_group": "P4/nbm", "property": "relaxed structure and formation energy", "method": {"name": "r²SCAN+U (U = 3 eV on Cu)", "program": "dft", "known_error": "On oxides, oxysalts and halides of mono- and divalent Cu in our tests, each left out of the fit of its elements' energies, it missed measured formation enthalpies by 0.02 eV per atom on average. Its competing phases and elements may have used one too. Put on one zero, their energies agreed within 0.13 meV per atom in nine of ten, but about one magnetic run in fifty ended in another state."}, "notes": ["The hull is built from a list of measured and predicted phases of these elements, in the same method. Most of those were relaxed by a learned potential and then loosely by DFT, which in a few left the potential's cell as it was.", "The energies of the metals with a U, and of O₂, F₂ and Cl₂, each have a shift that is fitted to measured formation enthalpies.", "The states at the Fermi level are averaged over about 0.1 eV.", "A label such as Cu1 counts that element's sites, in the structure's order.", "The formation energy is relative to bcc Ba, Cu's fitted energy and O₂'s fitted energy.", "Our list of phases has no other structure of this formula, so none was compared.", "r²SCAN+U can choose the wrong magnetic order, or give one to a crystal that really has none."], "caution": "Some of these results are doubtful; see the notes after them.", "values": {"formation_energy_eV_per_atom": -1.129, "energy_above_hull_meV_per_atom": 107, "band_gap_eV": 0.0, "states_at_fermi_level_per_eV_per_atom": 0.34, "unenhanced_sommerfeld_coefficient_mJ_per_K2_per_mol_of_atoms": 0.81, "density_g_per_cm3": 5.73, "volume_Å3_per_atom": 14.67, "magnetic_order": "ferromagnetic", "kind_of_order_is_decided_in_this_method": false, "net_moment_μB_per_formula_unit": 2.0, "dimensions_of_bonding": 3, "is_polar": false, "nearest_neighbours_Å": {"Cu–O": 1.8, "Ba–O": 2.76}, "neighbours": {"Ba": "8 O at 2.76 Å", "Cu1": "2 O at 1.80 Å (180° apart) and 4 Cu at 2.65 Å", "Cu2": "2 O at 1.83 Å (160° apart) and 5 Cu (4 at 2.65 and 1 at 2.87 Å)", "O": "2 Cu at 1.80 and 1.83 Å (94° apart) and 2 Ba at 2.76 Å"}, "shortest_distances_of_other_pairs_Å": {"Ba–Cu": 3.67}, "lowest_mixture_of_other_formulas": [{"formula": "BaCu2O2", "space_group": "I4_1/amd", "share_of_atoms": 0.556, "formation_energy_eV_per_atom": -1.573, "structure_is_from": "the Materials Project"}, {"formula": "CuO", "space_group": "C2/c", "share_of_atoms": 0.444, "formation_energy_eV_per_atom": -0.813, "structure_is_from": "the Materials Project"}], "energy_above_that_mixture_meV_per_atom": 107}, "structure": {"origin_choice": 2, "cell": {"a": 6.321, "c": 6.61}, "sites": [["Ba", "2a", 0.25, 0.25, 0], ["Cu", "4f", 0, 0, 0.5], ["Cu", "4h", 0.75, 0.25, 0.2833], ["O", "8m", 0.0486, 0.9514, 0.2355]], "relaxed_in": "r²SCAN+U (U = 3 eV on Cu)", "before_relaxation": {"source": "a calculated one from the Materials Project", "space_group": "P4/nbm", "origin_choice": 2, "cell": {"a": 6.639, "c": 6.286}, "sites": [["Ba", "2a", 0.25, 0.25, 0], ["Cu", "4f", 0, 0, 0.5], ["Cu", "4h", 0.75, 0.25, 0.2578], ["O", "8m", 0.0592, 0.9408, 0.2284]]}}, "notes_on_the_results": {"notes": ["DFT reaches this structure both by itself and after a learned potential has taken the relaxation's first steps. No distortion of lower symmetry was looked for, except any that an order of spins or orbitals brings, so the crystal may be unstable against one.", "The magnetic order is undecided, since the lowest states are too close to rank with confidence.", "Occupations of the d shells' natural orbitals, out of 1 for each spin, with U = 3 eV on Cu: Cu1, majority 1.00 × 4, 0.91 and minority 1.00 × 2, 0.99, 0.98, 0.69; Cu2, majority 1.00 × 3, 0.99, 0.94 and minority 0.99 × 3, 0.96, 0.65.", "The electrons with a U may settle in several states, and this is the lowest that a search found in this cell.", "The crystal comes out as a metal with its U, which suits insulators: a U favours moments, and an order of charges or orbitals that would open a gap can be missed."]}, "run_times": {"relaxation_and_ground_state": ["r²SCAN+U single point, 7 runs (18 atoms): from 14 s (3×3×3 k-mesh, spin-polarised, light settings) to 22 s (36 k-points, spin-polarised) on 4 vCPUs (AMD EPYC), summing to 2.2 min.", "r²SCAN+U single point, 38 runs (spin-polarised): from 15 s (18 atoms, 192 k-points, light settings) to 1.8 min (36 atoms, 100 k-points, light settings) on 16 vCPUs, summing to 26 min.", "r²SCAN+U search for the lowest filling of the orbitals, 3 runs (18 atoms, 3×3×3 k-mesh, spin-polarised, light settings): 23 s to 3.0 min each on 4 vCPUs (AMD EPYC), summing to 4.0 min.", "r²SCAN+U relaxation, 3 runs (spin-polarised): from 19 s (18 atoms, 128 k-points, 6 steps) to 71 s (36 atoms, 196 k-points, 5 steps) on 16 vCPUs (AMD EPYC), summing to 1.8 min.", "r²SCAN+U single point, 2 runs (18 atoms, 192 k-points, spin-polarised, light settings): 3.5 to 8.2 min each on 16 vCPUs (AMD EPYC).", "r²SCAN+U single point with band energies, 4 runs (18 atoms, 392 k-points, spin-polarised): from 24 s (bands at 14 k-points) to 43 s (bands at 90 k-points) on 16 vCPUs (AMD EPYC), summing to 1.9 min.", "Together these used 11 vCPU-hours."]}}